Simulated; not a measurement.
{"formula": "C11H9NO4", "space_group": "P-1", "property": "band gap", "method": {"name": "HSE06, without phonons or spin–orbit coupling, but for the values that name the coupling", "program": "dft", "known_error": ""}, "notes": ["Coordinates of k are in the reciprocal axes of the conventional cell."], "values": {"band_gap_eV": 3.0, "gap_type": "direct", "valence_top_at": "zone-boundary point k = (0.5, 0, 0)", "conduction_bottom_at": "zone-boundary point k = (0.5, 0, 0)", "least_direct_gap_eV": 3.0, "band_gap_with_spin_orbit_eV": 3.0}, "structure": {"cell": {"a": 5.333, "b": 9.663, "c": 9.537, "alpha": 73.06, "beta": 77.23, "gamma": 81.7}, "sites": [["C", "2i", 0.0226, 0.1249, 0.2519], ["C", "2i", 0.0557, 0.373, 0.7994], ["C", "2i", 0.0406, 0.863, 0.2646], ["C", "2i", 0.0568, 0.9891, 0.7839], ["C", "2i", 0.0844, 0.2167, 0.8023], ["C", "2i", 0.2069, 0.0926, 0.3414], ["C", "2i", 0.1967, 0.5774, 0.1148], ["C", "2i", 0.2228, 0.8338, 0.36], ["C", "2i", 0.2446, 0.1165, 0.8844], ["C", "2i", 0.3007, 0.949, 0.3956], ["C", "2i", 0.3396, 0.688, 0.4209], ["H", "2i", 0.0577, 0.7648, 0.7891], ["H", "2i", 0.0809, 0.4464, 0.6871], ["H", "2i", 0.2062, 0.3937, 0.8511], ["H", "2i", 0.2755, 0.1787, 0.3707], ["H", "2i", 0.3058, 0.8859, 0.9326], ["H", "2i", 0.3675, 0.1357, 0.9515], ["H", "2i", 0.3986, 0.4046, 0.0798], ["H", "2i", 0.4429, 0.9236, 0.4662], ["H", "2i", 0.4584, 0.4276, 0.4359], ["O", "2i", 0.2351, 0.4354, 0.1432], ["O", "2i", 0.3275, 0.5831, 0.3732], ["O", "2i", 0.3481, 0.6595, 0.0221], ["O", "2i", 0.4602, 0.675, 0.5314], ["N", "2i", 0.23, 0.9812, 0.873]], "relaxed_in": "r²SCAN+rVV10", "starting_structure": "a measured one from the Crystallography Open Database"}, "ground_state": {"method": "r²SCAN+rVV10", "program": "dft", "energy_above_hull_meV_per_atom": 176, "band_gap_eV": 2.34, "magnetic_order": "none"}, "notes_on_the_results": {"notes": ["Spin–orbit coupling doesn't change the gap in r²SCAN on this structure, and so is taken not to change HSE06's.", "The remaining notes are on the crystal's structure and ground state.", "Its volume ends 8% smaller than in the measured structure from which it began. The calculation leaves out thermal and zero-point expansion."]}, "run_times": {"this_property": ["HSE06 single point with band energies (50 atoms, 24 k-points, bands at 4 k-points): 41 s on 32 vCPUs (Intel Xeon).", "r²SCAN single point, 2 runs (50 atoms): 7 s (24 k-points) and 18 s (96 k-points) on 16 vCPUs.", "r²SCAN single point with band energies, 2 runs (50 atoms, 24 k-points): 13 s (bands at 15 k-points) and 15 s (bands at 68 k-points) on 16 vCPUs (Intel Xeon).", "r²SCAN+SOC single point with band energies (50 atoms, 24 k-points, with a search for the band edges over many further k-points): 23 s on 16 vCPUs (Intel Xeon).", "Together these used 42 vCPU-minutes.", "Of these, the runs added for a study of the band edges with spin–orbit coupling (methods run: r²SCAN, r²SCAN+SOC) used 20 vCPU-minutes.", "A calculation may also rest on runs that weren't added for it."]}}